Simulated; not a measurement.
{"formula": "Ba2GePo2S2", "space_group": "P2_1/m", "property": "relaxed structure and formation energy", "method": {"name": "r²SCAN+rVV10", "program": "our DFT code", "known_error": "On compounds with a large volume per atom in our tests, it missed measured formation enthalpies by 0.06 eV per atom and volumes by 1.7% on average."}, "notes": ["A learned potential took the relaxation's first steps, and DFT finished it. No distortion of lower symmetry was looked for, except any that an order of spins or orbitals brings, so the crystal may be unstable against one.", "The values with spin–orbit coupling rest on a further run, with no atom moved. All the others leave it out. In our tests on six compounds, our DFT code and VASP differed by 0.01 eV per atom on average in the coupling's effect on the formation energy.", "The hull is built from a list of measured and predicted phases of these elements, in the same method. Most of those were relaxed by a learned potential and then loosely by DFT, which in a few left the potential's cell as it was.", "Without spin–orbit coupling, which lowers free atoms of Tl, Pb, Bi and Po, the cohesive energy is too high.", "The density takes Po's mass number as 209.", "A label such as Ba1 counts that element's sites, in the structure's order.", "Our list of phases has no other structure of this formula, so none was compared.", "Nearly all the compounds of Po from which the hull is built are copies of like elements' compounds, so a missing competing phase is likelier than usual.", "Polonium has no stable isotope, so this crystal is radioactive.", "Its two gaps alone don't show whether spin–orbit coupling has inverted the bands.", "Without spin–orbit coupling, the gap in r²SCAN+rVV10 of a compound of Pb, Bi or Po can be far wider than the real one, as it is in PbTe and Bi₂Te₃.", "With spin–orbit coupling a gap in r²SCAN+rVV10 is usually too narrow, unless the bands are inverted, so it needn't be nearer the real one than the gap without."], "caution": "Some of these results are doubtful; see the notes after them.", "values": {"formation_energy_eV_per_atom": -1.415, "energy_above_hull_meV_per_atom": 0, "cohesive_energy_eV_per_atom": 4.21, "band_gap_eV": 0.46, "gap_is_direct": false, "least_direct_gap_eV": 0.66, "density_g_per_cm3": 6.01, "volume_Å3_per_atom": 32.74, "magnetic_order": "none", "formation_energy_with_spin_orbit_eV_per_atom": -1.378, "band_gap_with_spin_orbit_eV": 0.16, "least_direct_gap_with_spin_orbit_eV": 0.34, "dimensions_of_bonding": 3, "is_polar": false, "nearest_neighbours_Å": {"Ge–S": 2.24, "Ge–Po": 2.67, "Ba–S": 3.18}, "neighbours": {"Ba1": "4 S (2 at 3.18 and 2 at 3.24 Å) [BaS₄, all to one side, with angles of 64, 71, 92 and 131°]", "Ba2": "4 S (2 at 3.21 and 2 at 3.25 Å) [BaS₄, all to one side, with angles of 64, 70, 87 and 124°]", "Ge": "2 S at 2.24 Å (101° apart) and 2 Po at 2.67 and 2.68 Å", "Po1": "1 Ge at 2.67 Å", "Po2": "1 Ge at 2.68 Å", "S": "1 Ge at 2.24 Å and 4 Ba at 3.18 to 3.25 Å [SGeBa₄ square pyramid]"}, "shortest_distances_of_other_pairs_Å": {"Ba–Po": 3.68, "Ba–Ge": 3.71}, "lowest_mixture_of_other_formulas": [{"formula": "Ba3GeS5", "space_group": "Pnma", "share_of_atoms": 0.514, "formation_energy_eV_per_atom": -1.904, "structure_is_from": "the Materials Project"}, {"formula": "BaPo3", "space_group": "P4/mbm", "share_of_atoms": 0.343, "formation_energy_eV_per_atom": -0.947, "structure_is_by_analogy": true}, {"formula": "Ge", "share_of_atoms": 0.086}, {"formula": "BaPo", "space_group": "Fm-3m", "share_of_atoms": 0.057, "formation_energy_eV_per_atom": -1.865, "structure_is_by_analogy": true}], "energy_above_that_mixture_meV_per_atom": -5}, "structure": {"cell": {"a": 7.458, "b": 7.122, "c": 9.049, "beta": 107.51}, "sites": [["Ba", "2e", 0.1874, 0.25, 0.0463], ["Ba", "2e", 0.214, 0.25, 0.5553], ["Ge", "2e", 0.7784, 0.25, 0.6904], ["Po", "2e", 0.6093, 0.25, 0.3854], ["Po", "2e", 0.6201, 0.25, 0.9198], ["S", "4f", 0.0204, 0.5077, 0.26]], "relaxed_in": "r²SCAN+rVV10", "before_relaxation": {"source": "a guess, made by putting other elements into another crystal's structure, with its cell estimated from like compounds, by learned potentials and a fit to DFT's volumes", "space_group": "P2_1/m", "cell": {"a": 7.49, "b": 7.161, "c": 9.253, "beta": 107.84}, "sites": [["Ba", "2e", 0.1868, 0.25, 0.0453], ["Ba", "2e", 0.2068, 0.25, 0.5543], ["Ge", "2e", 0.7728, 0.25, 0.691], ["Po", "2e", 0.6121, 0.25, 0.3913], ["Po", "2e", 0.6231, 0.25, 0.9188], ["S", "4f", 0.0256, 0.51, 0.2593]]}}, "notes_on_the_results": {"notes": ["With a gap as narrow as this crystal's, r²SCAN+rVV10 can put the wrong valley lowest, as it does in Ge.", "Through its 4 S, each Ba shares edges with 4 Ba, and corners with 4 Ba (Ba–S–Ba 171 to 177°). That count leaves out Ge and Po.", "The strongest bonds, judged by their lengths, form a three-dimensional network only if contacts that aren't among the listed neighbours are counted too, of which the shortest is Ba–Po at 3.68 Å.", "The formation energy is relative to bcc Ba, diamond Ge, simple cubic Po and orthorhombic S₈.", "The relaxed crystal is itself among the listed phases, one built by analogy with a form of Ba₂GeTe₂S₂.", "No moments survive from a start with parallel spins.", "The band gap is indirect, from Γ to the zone-boundary point k = (0.5, 0, 0). The least direct gap lies at Γ. Here k is in the reciprocal axes of the conventional cell."]}, "run_times": {"relaxation_and_ground_state": ["The learned potential PET-MAD, first guess at the structure, which DFT may not use (14 atoms): 9 s on 4 vCPUs (AMD EPYC).", "Our DFT code, r²SCAN+rVV10 single point, 2 runs (14 atoms, 24 k-points): 40 s and 1.9 min (spin-polarised) on 4 vCPUs (Intel Xeon).", "Our DFT code, r²SCAN+rVV10 single point (14 atoms, 90 k-points): 24 s on 16 vCPUs (AMD EPYC).", "Our DFT code, r²SCAN+rVV10 relaxation (14 atoms, 40 k-points, 9 steps): 58 s on 16 vCPUs (AMD EPYC).", "Our DFT code, r²SCAN+rVV10 single point with band energies, 2 runs (14 atoms, 60 k-points): 12 s (bands at 36 k-points) and 69 s (bands at 114 k-points) on 16 vCPUs.", "Our DFT code, r²SCAN+rVV10+SOC single point with band energies, 2 runs (14 atoms, 24 k-points): 2.2 min (bands at 13 k-points) and 21 min (with a search for the band edges over many further k-points) on 16 vCPUs (Intel Xeon).", "Together these used 7.2 vCPU-hours."]}}